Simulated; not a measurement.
{"property": "adsorption energy", "adsorbate": "HfCl4", "adsorbate_name": "hafnium tetrachloride", "adsorbate_formula": "Cl4Hf", "surface": "W(110), with half a layer of O in threefold hollows (2×1)", "series": ["Adsorption of compounds of Hf on W(110), with half a layer of O in threefold hollows (2×1), changing the ligands", "Adsorption of the compounds MCl4 on W(110), with half a layer of O in threefold hollows (2×1), changing the central atom M", "Adsorption of HfCl4 on metals with adsorbed O, changing the metal, with its usual cover of O"], "definition": "The energy of the slab with one adsorbate, less those of the relaxed clean slab and the free adsorbate, so that a negative one means binding. It has no zero-point, thermal or spin–orbit term.", "method": "Plane-wave PAW DFT, with a dipole correction and Gaussian smearing of 0.2 eV, extrapolated to none. r²SCAN+rVV10 relaxed the slabs at a cutoff of 570 eV with a Γ-centred 3×3 mesh. rev-vdW-DF2 and vdW-DF2 each relaxed the lowest structure and its references again, with no search of its own (so a looser form may be lower in it) and with the slab scaled to its own lattice, at 510 eV (570 for vdW-DF2). The free adsorbate is in a box, at Γ with 0.01 eV of smearing. The DFT code's cutoffs are the middle of a smooth edge, and its single points have its search for lower electronic states. The slab's runs have no spin.", "slab": "The slab was cut from the bulk crystal, with 4 atomic layers. The lowest 2 are held at the bulk's places. Its cell has 64 W and 8 O, and one adsorbate on one side, which is 0.88 per nm².", "search": "The learned potential PET-MAD with D3 and another learned potential proposed poses from 208 starts and 48 further moves. DFT took a few steps in 12 trials, and went on to relax 7. The search was for the whole molecule, and didn't look for its reactions, whose products may lie much lower. Starts were put in contact, so a barrier may lie between the gas and a structure here.", "known_errors": "This sort of face wasn't checked against measurements. On others r²SCAN+rVV10 mostly bound small adsorbates too strongly, with mean errors of 23% for atoms, radicals and CO on bare metals, 31% for other molecules there and 41% on bare conducting compounds. Against the RPA on its own structures, on Cu, Ru, Mo and TiN, r²SCAN+rVV10 bound molecules more strongly by 0.42 eV on average (44%, in 38 cases), and atoms and radicals by 0.45 eV (12%, in 17). rev-vdW-DF2 did so by 21% and 13%. In 70 random cases, two searches that were at least as thorough as this one differed by over 0.05 eV in five (by up to 1.2 eV, or about 50%), and in a sixth only one of them found a minimum with the molecule whole. So a lower structure is missed in a few per cent or more. In 25 cases, 1.3 to 2 times the area moved the energy by 0.02 eV on average (1%), and 0.19 at most. On ten metallic faces two more held layers moved CO's and O's energies by 0.06 eV on average (2%), and by 0.13 at most.", "doubts": ["Some of these results are doubtful; see the notes after them."], "adsorption_energy_eV": {"r²SCAN+rVV10": -2.18, "rev-vdW-DF2": -1.79, "vdW-DF2": -1.0}, "agreement": "The 3 functionals agree on the sign. They span 1.18 eV, or 54% of r²SCAN+rVV10's value.", "lower_product_from_another_start": {"about": "So in r²SCAN+rVV10 the whole adsorbate is at best metastable. The barrier to this wasn't calculated and may be high, and other products may lie lower.", "binding": "It is split into Cl3Hf (bonded to the surface's O and W) and Cl (bonded to the surface's W). Within the adsorbate 1 Hf–Cl bond opened.", "energy_from_the_same_zero_eV": {"r²SCAN+rVV10": -2.46, "rev-vdW-DF2": -2.06, "vdW-DF2": -1.27}}, "in_r²SCAN+rVV10": {"geometry": {"about": "A bond here is a distance within 0.4 Å of the sum of two covalent radii, or 0.3 Å with H.", "binding": "Its Hf is bonded to 2 O of the surface; 1 of its Cl is bonded to 2 W of the surface; 1 of its Cl is bonded to 1 W of the surface.", "bonds_to_the_surface": {"adsorbate Hf (which had bonds to 4 Cl) to surface O (which had bonds to 3 W)": {"ang": [2.08, 2.13], "bond_index_ICOBI": [0.58, 0.48]}, "adsorbate Cl (which had bonds to 1 Hf) to surface W (which had 1 O among its neighbours)": {"ang": [2.54, 2.56], "bond_index_ICOBI": [0.33, 0.36]}, "adsorbate Cl (which had bonds to 1 Hf) to surface W (which had 2 O among its neighbours)": {"ang": [2.77], "bond_index_ICOBI": [0.17]}}, "height_of_its_lowest_Cl_over_the_outermost_O_ang": 1.09, "its_most_changed_bonds_free_and_adsorbed_ang": {"Hf–Cl": [[2.3, 2.715], [2.3, 2.522], [2.3, 2.395], [2.3, 2.344]]}, "largest_move_in_the_slab_but_for_H_ang": {"O": 0.2}, "shortest_distance_to_its_periodic_images_ang": 6.32}, "parts_of_the_energy_eV": {"straining_the_slab": 0.58, "straining_the_adsorbate": 2.64, "between_its_periodic_images_without_the_slab": -0.01, "joining_the_two_in_those_shapes": -5.39}, "rVV10's_term_within_the_whole_eV": -0.78, "bader_charges_e": {"net_on_the_adsorbate's_atoms": -0.02, "at_its_closest_bonds_before_and_after": {"adsorbate Hf (which had bonds to 4 Cl)": [2.39, 2.45], "surface O (which had bonds to 3 W)": [-1.14, -1.25], "surface W (which had 1 O among its neighbours)": [0.38, 0.34], "adsorbate Cl (which had bonds to 1 Hf)": [-0.6, -0.61]}}, "dipole_of_the_free_adsorbate_debye": 0.01, "work_function_clean_and_covered_eV": [5.13, 5.69], "d_band_centre_of_the_clean_site_from_the_fermi_level_eV": {"W": -0.18}, "vibrations": {"about": "Harmonic and unscaled. The slab is fixed but for atoms bonded to the adsorbate (unless 6.5 or more times as heavy as their partner), so some modes are partly the slab's. The zero-point change is with all of it fixed. The adsorbed list has only modes with over 12% of their kinetic energy on the adsorbate, so it may lack the Hf–O stretching against the surface, in which mostly the slab's lighter atom moves. Modes against the surface are rough, and those under 100 cm⁻¹ aren't listed.", "free_per_cm": [398, 396, 396, 383, 103, 103, 103, 103, 103], "adsorbed_per_cm": [379, 370, 359, 311, 268, 253, 207, 206, 171, 160, 155, 152, 149, 137, 131, 122, 119, 101], "change_of_zero_point_energy_on_adsorption_eV": 0.02}, "other_relaxed_structures": [{"binding": "Its Hf is bonded to 2 O of the surface; 1 of its Cl is bonded to 2 W of the surface; 1 of its Cl is bonded to 1 W of the surface.", "closest_bonds": ["adsorbate Hf (which had bonds to 4 Cl) to surface O (which had bonds to 3 W), 2.17 Å", "adsorbate Hf (which had bonds to 4 Cl) to surface O (which had bonds to 3 W), 2.22 Å"], "energy_from_the_same_zero_eV": -2.0}, {"binding": "Its Hf is bonded to 2 O of the surface; 1 of its Cl is bonded to 3 W of the surface.", "closest_bonds": ["adsorbate Hf (which had bonds to 4 Cl) to surface O (which had bonds to 3 W), 2.18 Å", "adsorbate Hf (which had bonds to 4 Cl) to surface O (which had bonds to 3 W), 2.22 Å"], "energy_from_the_same_zero_eV": -1.94}], "structure": {"about": "In Å, from the slab's nearest atom, with z along the outward normal.", "cell_ang": [[10.951, 0.0, 0.0], [-3.65, 10.325, 0.0], [0.0, 0.0, 29.0]], "adsorbate": ["Hf -0.15 -1.48 1.46", "Cl -2.64 -0.51 0.98", "Cl 2.09 -0.85 2.05", "Cl -0.83 -1.28 3.69", "Cl -1.22 -3.75 1.31"], "nearest_atoms_of_the_slab": ["O 0.00 0.00 0.00", "O 0.94 -2.55 -0.02", "W -1.58 -0.87 -1.30", "W -0.72 -3.44 -1.18", "W -4.21 -0.94 -1.26", "O -4.73 -2.63 -0.13", "W 1.31 -0.92 -1.32", "O -5.63 0.00 -0.13", "W -2.48 1.76 -1.33", "O -3.80 -5.20 -0.14", "W -3.34 -3.55 -1.28", "O 1.68 -5.18 -0.13", "O -1.03 2.58 -0.13", "W -2.38 -6.12 -1.28", "W 0.25 -6.01 -1.32", "W 3.91 -0.82 -1.33"]}}, "as_the_other_functionals_relaxed_it": {"rev-vdW-DF2": {"lattice_longer_by_percent": 0.3, "bond_from_its_Hf_to_O_ang": 2.09}, "vdW-DF2": {"lattice_longer_by_percent": 2.7, "binding": "Its Hf is bonded to 2 O of the surface; 2 of its Cl are each bonded to 1 W of the surface.", "bond_from_its_Hf_to_O_ang": 2.16}}, "orbital_levels_from_the_vacuum_eV": {"about": "An empty level within 1.2 eV of the vacuum is left out.", "r²SCAN+rVV10": {"free_adsorbate": {"highest_filled": -8.66, "lowest_empty": -2.77}}}, "notes_on_the_results": {"doubts": ["It counts as whole, but has 1 Hf–Cl bond stretched by over 18%, and so has gone part of the way to a reaction."]}, "runs_below": "They are those on the slab with its adsorbate, and any that ran out of memory. The references' had like inputs, and are left out with their warnings. The first steps were stopped after six on purpose, which the DFT code can call a failure.", "run_times": ["relaxations with a learned potential, and not DFT (77 atoms): 19 s on one shared H100.", "search for poses with the learned potential PET-MAD-S 1.6.0 and D3 (77 atoms): 774 s on 16 vCPUs (AMD EPYC).", "r²SCAN+rVV10 first steps from several poses in the DFT code, 4 runs (77 atoms): 924 to 1,878 s each on 8 vCPUs (AMD EPYC).", "r²SCAN+rVV10 relaxation, 5 runs (77 atoms): 370 to 740 s each on 8 vCPUs (AMD EPYC).", "r²SCAN+rVV10 forces at displaced structures, for vibrations, in the DFT code (77 atoms): 10,530 s on 8 vCPUs (AMD EPYC).", "r²SCAN+rVV10 single point, 4 runs (77 atoms): 324 to 511 s each on 16 vCPUs (AMD EPYC).", "run in the DFT code that needed more memory, 3 runs: 159 to 581 s each on 8 vCPUs (AMD EPYC, Intel Xeon).", "rev-vdW-DF2 relaxation, 2 runs (77 atoms): 424 to 480 s each on 8 vCPUs (AMD EPYC).", "rev-vdW-DF2 single point, 2 runs (77 atoms): 93 to 97 s each on 16 vCPUs (AMD EPYC).", "vdW-DF2 relaxation, 2 runs (77 atoms): 485 to 584 s each on 16 vCPUs (AMD EPYC).", "vdW-DF2 single point, 2 runs (77 atoms): 78 to 100 s each on 16 vCPUs (AMD EPYC)."]}